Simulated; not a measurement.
{"formula": "TiGe2", "space_group": "Fddd", "property": "dilute substitutional solute", "of": {"solute": "Sb"}, "method": {"name": "r²SCAN supercell, relaxed in a fixed cell and corrected for its strain", "program": "dft", "known_error": "In pure non-magnetic metals, plain r²SCAN missed 22 measured heats of solution by 0.13 eV on average and up to 0.5, 32 changes of volume by 0.6 Å³ and up to 3.8, with transition metals' the worst, and 18 bindings with a vacancy by 0.07 eV and up to 0.2, and all three heats at saturation were 0.3 to 0.7 eV too high; no compound was checked."}, "notes": ["One atom of Sb took the place of one of Ge or Ti in a supercell of 48 atoms that repeats every 10.0 Å, and the atoms were relaxed in the fixed cell. Each of two unlike sites was calculated.", "No site between the atoms was calculated. Each relaxation kept its starting symmetry, so a lower form with less would have been missed. Zero-point motion and the entropy of vibrations are left out.", "The remaining notes are on the crystal's structure and ground state.", "A real form can lie above another if it is made at high pressure or temperature. DFT can also misrank two forms, as r²SCAN puts rutile above anatase, and hcp Co above bcc."], "caution": "The crystal's structure or ground state is in some doubt; see the notes after the results.", "structure": {"origin_choice": 2, "cell": {"a": 5.031, "b": 8.618, "c": 8.755}, "sites": [["Ti", "8a", 0.125, 0.125, 0.125], ["Ge", "16f", 0.125, 0.4572, 0.125]], "relaxed_in": "r²SCAN", "starting_structure": "a calculated one from the Materials Project"}, "values": {"replaces": "Ge", "heat_of_solution_from_its_element_eV": 0.49, "chemical_potential_of_the_replaced_atom_for_that_heat_from_its_element_eV": 0.0, "heat_of_solution_at_saturation_eV": 0.49, "change_of_volume_Å3_per_solute_atom": 7.9}, "ground_state": {"method": "r²SCAN", "program": "dft", "energy_above_hull_meV_per_atom": 48, "magnetic_order": "none"}, "notes_on_the_results": {"notes": ["Its heat of solution on Ge is 0.49 eV, counted from rhombohedral Sb (space group R-3m). That is for the growth of the host that favours the solute most, with a chemical potential, counted from the element at 0 K, of 0.00 eV for Ge, in equilibrium with solid Ti₅Ge₄ from the Materials Project. It would be 3.60 eV on Ti, in the growth that favours each. None of the compounds of Sb that were calculated would form first in that growth, so the heat at saturation is the same. The higher that is, the less dissolves. The host lies 48 meV per atom above its competing phases, which set the chemical potentials. Its own atoms' are on average that much higher, and one element's may be several times that, which would shift the heats.", "Relaxing moves the nearest atoms: 5 Ti by 0.04 Å outwards on average; 5 Ge by 0.09 Å outwards on average. By the cell's stress and the host's bulk modulus, each atom of Sb would swell the crystal by 7.9 Å³, or 50% of a mean atom's volume. For the fixed cell's strain, 0.02 eV has been taken off its energy there. No moment was put on the solute.", "The remaining notes are on the crystal's structure and ground state.", "Another structure of this formula, one built by analogy with a form of HfGe₂, in space group Cmcm, lies 10 meV per atom below the crystal."]}, "run_times": {"this_property": ["Choice of a supercell: 3 s on 16 vCPUs (AMD EPYC).", "r²SCAN single point, 3 runs (6 atoms, 12×12×12 k-mesh): 22 to 30 s each on 4 vCPUs (AMD EPYC), summing to 79 s.", "r²SCAN single point, 4 runs (48 atoms): from 57 s (3×3×3 k-mesh, spin-polarised) to 2.2 min (6×6×6 k-mesh) on 16 vCPUs (AMD EPYC), summing to 6.5 min.", "r²SCAN relaxation in a fixed cell, 4 runs (48 atoms, 3×3×3 k-mesh): from 35 s (4 steps) to 60 s (5 steps) on 16 vCPUs (AMD EPYC), summing to 3.3 min.", "Together these used 2.7 vCPU-hours.", "Its runs, timed or not, include those on the perfect crystal, but not any shared ones behind its elements' energies and its competing phases."]}}